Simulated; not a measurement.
{"material": "Two layers of MoSi₂N₄, parallel, under a vertical pressure of 4 GPa", "series": ["Two layers of MoSi₂N₄, parallel: the vertical pressure changes"], "method": "Plane-wave PAW DFT in VASP, with static nuclei and a dipole correction, for a free-standing stack. It's relaxed in r²SCAN+rVV10 at 550 eV and 15×15 k-points, and again in each of rev-vdW-DF2, optB86b-vdW and LDA, on that method's own lattice. The lattice is the lone layer's. HSE06-D3(BJ) gives single points on the r²SCAN+rVV10 structures, at 450 eV and 6×6 k-points. Levels are generalised Kohn–Sham ones, on the mesh and the lines of symmetry, or for HSE06 on its mesh and at the main method's edges and valleys. Spin–orbit coupling is left out unless it's named, and starts with spin were tried in r²SCAN+rVV10. Each layer's type of structure is assumed, and it may never have been made in that form. The whole upper layer is shifted along the cell's long diagonal, and at each shift only its mean place in the plane is held. Each stacking keeps its symmetry, which in the hollows is threefold. Barriers and stresses are read from a Fourier series through those energies and slopes. The pressure is a constant force on the outermost atoms, whose work the energies include. Real bilayers switch by moving their walls, so the barrier gives no coercive field. The FFT grids are set by hand, so that compared runs share them, and VASP warns wherever one is under its accurate size.", "definitions": "In the eclipsed stacking the facing anions lie over each other, and the hollow ones are a third and two thirds of the cell's long diagonal from it. A stacking's letters are its planes' sites from the bottom, with capitals for the anions and a space between layers. Two layers are parallel if the sites run the same way from the first plane of each to its second. The binding energy is against the layers alone on the same lattice, per area of one interface, and a spacing is between the facing planes of atoms. The potential's step is the electrostatic potential in the vacuum above less that below, and so is positive where the dipole points up. An electron's vacuum level is that much higher below than above. The polarisation is the dipole per area, which is ε₀ times the step. The moved electrons are those that cross the middle of a gap as the layers are put together.", "known_errors": ["Against measurements, r²SCAN+rVV10's mean absolute error, as a share of their mean, is 16% for the steps of BN's and four dichalcogenides' parallel stacks of 2 to 6 layers (chiefly Wang et al., arXiv:2108.07659, and Cao et al., arXiv:2407.20303; 14 values, mostly too low; 18% in changes between like cases, with 13 of 16 the right way; mark met); 2.8% for a BN bilayer's steps up to 1.7 GPa (arXiv:2609.30491; 5 values, mostly too high; 13% in changes between like cases, with 10 of 10 the right way; mark met); 6% for the splittings at K between the layers of WSe₂ (2 values; 36% in changes between like cases, with 1 of 1 the right way; mark met); 7% for bilayers' shear modes (10 values, mostly too low; 29% in changes between like cases, with 4 of 4 the right way; mark met); 6% for their breathing modes (7 values, mostly too low; 48% in changes between like cases, with 5 of 5 the right way; mark met); 51% for a shear wall's width in WS₂ (Weston et al., arXiv:1911.12664, who don't define it; 1 value, too high; mark missed); 0.3% for hexagonal layers' lattice constants, against their bulk crystals' (11 values, mostly too high; 2.2% in changes between like cases, with 53 of 53 the right way; mark met); 1.6% for the distances between layers' middles, against their bulk crystals' (13 values, mostly too high; 3.4% in changes between like cases, with 67 of 67 the right way; mark met). The marks are our own, and were set beforehand.", "Barriers and binding energies weren't checked against measurements. In an early sample of these bilayers, the bridge's energy differs from the RPA's by 6% (40 cases, and 30% at worst) in r²SCAN+rVV10, and by 77% (40 cases, mostly above, and 124% at worst) in HSE06-D3(BJ). Neither the RPA nor HSE06-D3(BJ) has its own spacings, on which that energy depends steeply.", "The LDA has no long-range dispersion. Its binding energies in an early sample of bilayers differ from r²SCAN+rVV10's by 34% (144 cases, mostly below, and 50% at worst).", "In an early sample, Quantum ESPRESSO differs from VASP by 7% (47 cases, mostly below, and at worst −9.9 against +1.9 mV) in the step, and 11% (56 cases, mostly below, and 18% at worst) in the bridge's energy. Each such percentage is the sum of the differences' sizes over the sum of the values'. A later case can differ by more than the sample's worst.", "A Janus layer's own step differs between the codes through Quantum ESPRESSO's potentials, which were made for PBE. In one MoSSe layer its step is 11% under VASP's with PseudoDojo's and 5% over with SG15's, while harder potentials move VASP's by under 2%.", "Band edges and gaps weren't checked against measurements. These methods' gaps, HSE06's included, are usually under a free layer's quasiparticle gap."], "layers_from_the_bottom": [{"layer": "MoSi₂N₄", "structure": "of MoSi₂N₄'s type", "r²SCAN+rVV10": {"own_lattice_constant_A": 2.891, "strain_percent": 0.0, "size_of_its_own_step_V": 0.0}}], "symmetry": "The two hollow stackings are each other's mirror images, with the same energy and opposite dipoles. So only the first is listed, and the bridge and the eclipsed stacking have no vertical dipole.", "lattice_constant_A": {"r²SCAN+rVV10": 2.891, "rev-vdW-DF2": 2.903, "optB86b-vdW": 2.903, "LDA": 2.878}, "stackings": {"first hollow": {"sites": "AbBcBbA BcCaCcB", "spacing_A": {"r²SCAN+rVV10": 2.737, "rev-vdW-DF2": 2.723, "optB86b-vdW": 2.719, "LDA": 2.687}, "potential's_step_mV": {"r²SCAN+rVV10": 239.3, "rev-vdW-DF2": 255.1, "optB86b-vdW": 256.9, "LDA": 278.0, "HSE06-D3(BJ)": 236.6}, "upward_force_left_on_the_upper_layer_eV_per_A_per_cell": {"HSE06-D3(BJ)": -0.098}, "electrons_moved_up_1e12_per_cm2": {"r²SCAN+rVV10": [-5.41]}, "rise_of_the_mean_potential_at_the_atoms_between_the_layers_mV": {"r²SCAN+rVV10": 233.5, "rev-vdW-DF2": 248.8, "rev-vdW-DF2 with spin–orbit coupling": 248.8, "optB86b-vdW": 250.5, "LDA": 270.9, "HSE06": 230.7}, "shear_mode_of_rigid_layers_per_cm": {"r²SCAN+rVV10": 26.3, "rev-vdW-DF2": 25.8, "optB86b-vdW": 25.9, "LDA": 26.3}, "breathing_mode_of_rigid_layers_per_cm": {"r²SCAN+rVV10": 51.8, "rev-vdW-DF2": 50.4, "optB86b-vdW": 50.6, "LDA": 49.5}, "gap_eV": {"r²SCAN+rVV10": 1.595, "rev-vdW-DF2": 1.418, "rev-vdW-DF2 with spin–orbit coupling": 1.414, "optB86b-vdW": 1.418, "LDA": 1.387, "HSE06": 2.07}, "valence_and_conduction_edges_against_the_vacuum_above_eV": {"r²SCAN+rVV10": [-5.119, -3.524], "rev-vdW-DF2": [-5.214, -3.796], "rev-vdW-DF2 with spin–orbit coupling": [-5.215, -3.8], "optB86b-vdW": [-5.173, -3.755], "LDA": [-5.167, -3.781], "HSE06": [-5.525, -3.455]}, "their_places": {"r²SCAN+rVV10": ["Γ, with 95% and 5% on the layers from the bottom", "K, with 0% and 100% on the layers from the bottom"], "rev-vdW-DF2 with spin–orbit coupling": ["Γ, with 95% and 5% on the layers from the bottom", "K, with 0% and 100% on the layers from the bottom"], "HSE06": ["Γ, with 95% and 5% on the layers from the bottom", "K, with 0% and 100% on the layers from the bottom"]}}, "bridge": {"sites": "midway between the hollows", "energy_over_the_first_hollow_meV_per_cell": {"r²SCAN+rVV10": 25.76, "LDA": 25.27, "HSE06-D3(BJ)": 31.64}, "spacing_A": {"r²SCAN+rVV10": 2.807, "LDA": 2.765}, "upward_force_left_on_the_upper_layer_eV_per_A_per_cell": {"HSE06-D3(BJ)": -0.087}}, "eclipsed": {"sites": "AbBcBbA AbBcBbA", "energy_over_the_first_hollow_meV_per_cell": {"r²SCAN+rVV10": 143.11, "rev-vdW-DF2": 136.41, "optB86b-vdW": 137.42, "LDA": 130.04, "HSE06-D3(BJ)": 167.46}, "spacing_A": {"r²SCAN+rVV10": 3.149, "rev-vdW-DF2": 3.134, "optB86b-vdW": 3.13, "LDA": 3.133}, "upward_force_left_on_the_upper_layer_eV_per_A_per_cell": {"HSE06-D3(BJ)": -0.074}}}, "sliding_between_the_hollows": {"change_in_the_step_from_the_first_to_the_second_mV": {"r²SCAN+rVV10": -478.6, "rev-vdW-DF2": -510.2, "optB86b-vdW": -513.8, "LDA": -556.1, "HSE06-D3(BJ)": -473.2}, "half_the_change_in_polarisation_pC_per_m": {"r²SCAN+rVV10": 2.119, "rev-vdW-DF2": 2.259, "optB86b-vdW": 2.275, "LDA": 2.462, "HSE06-D3(BJ)": 2.095}, "methods_agree_on_that_change's_sign": "yes", "barrier_from_the_lower_hollow_meV_per_cell": {"r²SCAN+rVV10": 25.76, "LDA": 25.27}, "barrier_from_the_lower_hollow_meV_per_A2": {"r²SCAN+rVV10": 3.559, "LDA": 3.522}, "largest_shear_stress_out_of_the_lower_hollow_MPa": {"r²SCAN+rVV10": 1062.0, "rev-vdW-DF2": 1026.0, "optB86b-vdW": 1035.0, "LDA": 1059.0}}, "lone_wall_between_opposite_domains": {"model": "These are worked out from each method's sliding curve and the layer's stiffness, by the continuum Frenkel–Kontorova model of two flat sheets that share the strain, and not from a cell with a wall in it. A shear wall runs along the slip, and a tensile one across it. The width is the slip over its steepest gradient.", "layer's_C11_and_C12_N_per_m": {"r²SCAN+rVV10": [579.1, 167.3], "rev-vdW-DF2": [538.8, 154.8], "optB86b-vdW": [539.1, 155.6], "LDA": [560.1, 168.8]}, "shear_wall's_energy_eV_per_nm": {"r²SCAN+rVV10": 2.341, "rev-vdW-DF2": 2.233, "optB86b-vdW": 2.24, "LDA": 2.266}, "shear_wall's_width_nm": {"r²SCAN+rVV10": 5.02, "rev-vdW-DF2": 4.94, "optB86b-vdW": 4.92, "LDA": 4.89}, "tensile_wall's_energy_eV_per_nm": {"r²SCAN+rVV10": 3.925, "rev-vdW-DF2": 3.74, "optB86b-vdW": 3.756, "LDA": 3.834}, "tensile_wall's_width_nm": {"r²SCAN+rVV10": 8.41, "rev-vdW-DF2": 8.28, "optB86b-vdW": 8.25, "LDA": 8.28}}, "r²SCAN+rVV10_along_the_long_diagonal": {"shift_from_the_eclipsed_stacking_A": [0.0, 0.835, 1.669, 2.086, 2.504], "energy_meV_per_cell": [143.11, 78.63, 0.0, 13.92, 25.76], "spacing_A": [3.149, 2.947, 2.737, 2.776, 2.807], "potential's_step_mV": [0.0, 59.8, 239.3, 164.3, 0.0]}, "r²SCAN+rVV10_structure_in_the_first_hollow": {"cell_A": [[2.5036, -1.4454, 0.0], [2.5036, 1.4454, 0.0], [0.0, 0.0, 32.0]], "fractional_positions": {"N": "0.0000 0.0000 0.2413; 0.3333 0.3333 0.3105; 0.3333 0.3333 0.3880; 0.0000 0.0000 0.4572; 0.3333 0.3333 0.5427; 0.6667 0.6667 0.6120; 0.6667 0.6667 0.6895; 0.3333 0.3333 0.7587", "Si": "0.3333 0.3333 0.2565; 0.3333 0.3333 0.4420; 0.6667 0.6667 0.5580; 0.6667 0.6667 0.7435", "Mo": "0.6667 0.6667 0.3493; 0.0000 0.0000 0.6507"}}, "run_times": ["r²SCAN+rVV10 relaxation in VASP, 7 runs (7 to 14 atoms): 124 to 1,589 s each on 16 vCPUs (AMD EPYC, Intel Xeon).", "r²SCAN+rVV10 relaxation in VASP, 4 runs (14 atoms): 573 to 1,092 s each on 32 vCPUs (AMD EPYC, Intel Xeon).", "r²SCAN+rVV10 single point and bands in VASP (14 atoms): 252 s on 32 vCPUs (AMD EPYC).", "r²SCAN+rVV10 single points in VASP (14 atoms): 1,074 s on 16 vCPUs (Intel Xeon).", "rev-vdW-DF2 relaxation in VASP, 2 runs (7 atoms): 90 to 238 s each on 8 vCPUs (AMD EPYC).", "rev-vdW-DF2 relaxation in VASP, 7 runs (7 to 14 atoms): 178 to 1,443 s each on 16 vCPUs (AMD EPYC, Intel Xeon).", "rev-vdW-DF2 single point and bands in VASP (14 atoms): 181 s on 32 vCPUs (AMD EPYC).", "rev-vdW-DF2 single point and bands with spin–orbit coupling in VASP (14 atoms): 979 s on 32 vCPUs (Intel Xeon).", "rev-vdW-DF2 single points in VASP (14 atoms): 438 s on 16 vCPUs (Intel Xeon).", "optB86b-vdW relaxation in VASP, 2 runs (7 atoms): 76 to 247 s each on 8 vCPUs (AMD EPYC).", "optB86b-vdW relaxation in VASP, 7 runs (7 to 14 atoms): 184 to 1,331 s each on 16 vCPUs (AMD EPYC, Intel Xeon).", "optB86b-vdW single point and bands in VASP (14 atoms): 156 s on 32 vCPUs (AMD EPYC).", "optB86b-vdW single points in VASP (14 atoms): 553 s on 16 vCPUs (AMD EPYC).", "LDA relaxation in VASP, 2 runs (7 atoms): 56 to 139 s each on 8 vCPUs (AMD EPYC).", "LDA relaxation in VASP, 7 runs (7 to 14 atoms): 165 to 984 s each on 16 vCPUs (AMD EPYC, Intel Xeon).", "LDA single point and bands in VASP (14 atoms): 140 s on 32 vCPUs (AMD EPYC).", "LDA single points in VASP (14 atoms): 706 s on 16 vCPUs (AMD EPYC).", "HSE06-D3(BJ) single point in VASP, 3 runs (14 atoms): 744 to 1,175 s each on 32 vCPUs (AMD EPYC, Intel Xeon).", "r²SCAN+rVV10 single points with spin in VASP (14 atoms): 748 s on 16 vCPUs (AMD EPYC).", "r²SCAN+rVV10 single points of the layers, together and alone, in VASP (14 atoms): 380 s on 16 vCPUs (AMD EPYC)."]}